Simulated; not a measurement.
{"formula": "RbZnScF6", "space_group": "Imma", "property": "orbital make-up of the electronic states", "method": {"name": "r²SCAN, with Löwdin's projections of the states", "program": "our DFT code", "known_error": "In our tests on 61 crystals, our DFT code and VASP agreed within 0.05 eV on a centre and 1 point on a share nine times in ten, but another choice of orbitals often changes a share by 10 to 60% of itself, and typically moves a centre by 0.1 eV, or by 0.3 for an early metal's d and 0.7 for a metal's p."}, "notes": ["Our DFT code projects the states on free atoms' orbitals, made orthogonal by Löwdin's method, and our own script averages over energy, so counts and shares are approximate.", "A shell's centre is the mean energy of the middle 80% of its filled states, over all its element's atoms, and its marks are the means around their 10% and 90% points. Its count includes its share of the bonds, so a formally empty shell has one too.", "What a shell has below the lowest energy that is counted, as in the 2s bands of N, O and F, is left out, so its count can be short.", "In our tests against measurement (in arXiv:1505.05245 and arXiv:2007.11150), r²SCAN put the d states of Zn and Cd 1.6 to 3.2 eV too high.", "Energies are from the valence-band top, and states are counted down to −12 eV, or −17 for Rb 4p and Zn 3d. A shell may have gaps between its marks, so its centre is a mean and needn't be a level. Weight in a distant band can pull a mark far out, and the centre too.", "The shares of the highest filled and the lowest empty state are means over any states that are degenerate with them. Those within 0.3 eV can differ, since a flatter band nearby can outweigh that state.", "The d shell of Sc is wide enough to take in part of the neighbours' states, so its weight in the filled states can be too high.", "These states are calculated without spin–orbit coupling, which would split Rb 4p.", "The remaining notes are on the crystal's structure and ground state.", "The gap of a halide in r²SCAN is typically 25 to 35% too narrow, by our tests."], "caution": "Some of these results are doubtful; see the notes after them.", "structure": {"cell": {"a": 7.302, "b": 7.626, "c": 10.705}, "sites": [["Rb", "4e", 0, 0.25, 0.5787], ["Zn", "4c", 0.25, 0.25, 0.25], ["Sc", "4a", 0, 0, 0], ["F", "4e", 0, 0.25, 0.3146], ["F", "4e", 0, 0.25, 0.9329], ["F", "16j", 0.2009, 0.0576, 0.12]], "relaxed_in": "r²SCAN", "starting_structure": "a calculated one from the Alexandria database"}, "values": {"filled_shells": {"Rb 4p": {"electrons_per_atom": 6.0, "centre_eV": -8.85, "lower_mark_eV": -8.9, "upper_mark_eV": -8.8}, "Zn 3d": {"electrons_per_atom": 10.0, "centre_eV": -2.89, "lower_mark_eV": -4.6, "upper_mark_eV": -0.8}, "Sc 3d": {"electrons_per_atom": 1.0, "centre_eV": -3.77, "lower_mark_eV": -4.8, "upper_mark_eV": -2.2}, "F 2p": {"electrons_per_atom": 5.7, "centre_eV": -2.97, "lower_mark_eV": -4.5, "upper_mark_eV": -1.5}}, "shares_within_0.3_eV_of_the_valence_band_top_percent": {"F 2p": 53, "Zn 3d": 44, "Sc 3d": 1, "the rest": 2}, "shares_within_0.3_eV_of_the_conduction_band_bottom_percent": {"Sc 3d": 10, "F 2p": 3, "the rest": 87}, "shares_of_the_highest_filled_state_percent": {"F 2p": 54, "Zn 3d": 43, "the rest": 3}, "shares_of_the_lowest_empty_state_percent": {"Sc 3d": 2, "F 2p": 2, "the rest": 96}}, "ground_state": {"method": "r²SCAN", "program": "our DFT code", "energy_above_hull_meV_per_atom": 31, "magnetic_order": "none"}, "notes_on_the_results": {"notes": ["The highest energy at which Rb 4p holds most of the states is −8.75 eV, and the next band begins 3.15 eV above that.", "The rest of the states lies in shells that aren't named, such as most elements' outer s, or in no orbital, as between the atoms. At the conduction-band bottom it is so large that the named shells are a poor description. Most metals' empty p shells aren't projected on, so their neighbours' counts and shares take in part of that weight."]}, "run_times": {"this_property": ["Our DFT code, r²SCAN single point with density of states (18 atoms, 5×5×5 k-mesh, 11×11×11 k-mesh for the density of states): 22 s on 16 vCPUs (AMD EPYC)."]}}